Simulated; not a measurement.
{"formula": "Y4In", "space_group": "C2/m", "property": "orbital make-up of the electronic states", "method": {"name": "r²SCAN, with Löwdin's projections of the states", "program": "our DFT code", "known_error": "In our tests on 61 crystals, our DFT code and VASP agreed within 0.05 eV on a centre and 1 point on a share nine times in ten, but another choice of orbitals often changes a share by 10 to 60% of itself, and typically moves a centre by 0.1 eV, or by 0.3 for an early metal's d and 0.7 for a metal's p."}, "notes": ["Our DFT code projects the states on free atoms' orbitals, made orthogonal by Löwdin's method, and our own script averages over energy, so counts and shares are approximate.", "A shell's centre is the mean energy of the middle 80% of its filled states, over all its element's atoms, and its marks are the means around their 10% and 90% points. Its count includes its share of the bonds, so a formally empty shell has one too.", "Energies are from the Fermi level, and states are counted down to −17 eV. A shell may have gaps between its marks, so its centre is a mean and needn't be a level. Weight in a distant band can pull a mark far out, and the centre too.", "Densities of states are of both spins, and are converged to about 5%, except beside narrow peaks and in dips. Those at the Fermi level are averaged over about 0.1 eV, so beside a steep edge they take in its tail.", "The rest of the states lies in shells that aren't named, such as most elements' outer s, or in no orbital, as between the atoms. Most metals' empty p shells aren't projected on, so their neighbours' counts and shares take in part of that weight.", "The d shell of Y is wide enough to take in part of the neighbours' states, so its weight in the filled states and at the Fermi level can be too high.", "These states are calculated without spin–orbit coupling, which would split In 5p.", "The remaining notes are on the crystal's structure and ground state.", "r²SCAN can give a metal moments that are too large, or that the real one lacks, and can choose the wrong order."], "structure": {"cell": {"a": 17.95, "b": 4.902, "c": 6.937, "beta": 100.94}, "sites": [["Y", "2a", 0, 0, 0], ["Y", "2c", 0, 0, 0.5], ["Y", "4i", 0.1928, 0, 0.0986], ["Y", "4i", 0.2017, 0, 0.6005], ["Y", "4i", 0.4003, 0, 0.2074], ["In", "4i", 0.4024, 0, 0.7024]], "relaxed_in": "r²SCAN", "starting_structure": "a calculated one from the Alexandria database"}, "values": {"filled_shells": {"Y 4d": {"electrons_per_atom": 2.0, "centre_eV": -1.04, "lower_mark_eV": -3.0, "upper_mark_eV": -0.2}, "In 5s": {"electrons_per_atom": 1.2, "centre_eV": -5.6, "lower_mark_eV": -6.2, "upper_mark_eV": -4.0}, "In 5p": {"electrons_per_atom": 2.6, "centre_eV": -1.63, "lower_mark_eV": -3.1, "upper_mark_eV": -0.6}}, "states_at_the_fermi_level_per_eV_per_atom": 0.79, "mean_states_per_eV_per_atom_in_ranges_from_the_fermi_level": {"−1.5 to 0 eV": 1.07, "−0.3 to 0 eV": 1.04, "0 to 0.3 eV": 0.88, "0 to 1.5 eV": 1.13}, "shares_at_the_fermi_level_percent": {"Y 4d": 84, "In 5p": 6, "the rest": 10}, "states_at_the_fermi_level_per_eV_per_atom_of_its_element": {"Y 4d": 0.83, "In 5s": 0.009, "In 5p": 0.22}}, "ground_state": {"method": "r²SCAN", "program": "our DFT code", "energy_above_hull_meV_per_atom": 71, "magnetic_order": "ferromagnetic"}, "notes_on_the_results": {"notes": ["Within 1.5 eV of the Fermi level the density of states, per eV and atom and averaged over about 0.1 eV, is highest (1.43) at +1.05 eV. Within 1.5 eV of the Fermi level it is lowest (0.79) at the Fermi level."]}, "run_times": {"this_property": ["Our DFT code, r²SCAN single point with density of states (10 atoms, 320 k-points, 1,960-point k-mesh for the density of states, spin-polarised): 3.1 min on 16 vCPUs (AMD EPYC)."]}}